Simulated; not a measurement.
{"formula": "Mn(IO3)2", "space_group": "P2_1", "property": "altermagnetism and spin splitting", "method": {"name": "r²SCAN", "program": "dft", "known_error": "Its classing of a given order agreed with a second analysis for all 137 antiferromagnets in our tests, and r²SCAN overstated the largest splitting by 40% in the one metal that we set against photoemission (Yang et al., arXiv:2405.12575)."}, "notes": ["A mean splitting is over a k-mesh with points where symmetry allows no splitting, which in our tests made it typically 5% too low, and can hide most of a small one.", "The remaining notes are on the crystal's structure and ground state.", "r²SCAN can choose the wrong magnetic order, or give one to a crystal that really has none."], "caution": "The crystal's structure or ground state is in some doubt; see the notes after the results.", "values": {"is_altermagnet": true, "largest_spin_moment_within_a_sphere_μB": 4.15, "wave_type": "d", "mean_splitting_in_the_top_1_eV_of_filled_states_eV": 0.033, "mean_splitting_in_the_bottom_1_eV_of_empty_states_eV": 0.033, "largest_splitting_in_those_filled_states_eV": 0.133, "is_clearly_below_other_sorts_of_order": true, "best_other_order_less_best_altermagnet_meV_per_magnetic_atom": 1.7}, "measured": ["Measured: ordered moment 4.26 μB (for Mn, 1.6 K, neutron powder diffraction)."], "structure": {"cell": {"a": 5.62, "b": 5.108, "c": 9.676, "beta": 90.3}, "sites": [["Mn", "2a", 0.233, 0, 0.2445], ["I", "2a", 0.2622, 0.5695, 0.5671], ["I", "2a", 0.268, 0.0857, 0.8992], ["O", "2a", 0.0102, 0.2337, 0.3787], ["O", "2a", 0.0937, 0.2836, 0.7787], ["O", "2a", 0.1542, 0.2139, 0.0616], ["O", "2a", 0.3356, 0.7772, 0.4204], ["O", "2a", 0.4535, 0.7681, 0.1072], ["O", "2a", 0.4635, 0.7237, 0.6914]], "relaxed_in": "r²SCAN", "starting_structure": "a calculated one from the Materials Project"}, "ground_state": {"method": "r²SCAN", "program": "dft", "energy_above_hull_meV_per_atom": 75, "magnetic_order": "antiferromagnetic"}, "notes_on_the_results": {"notes": ["In the calculated order, spins are parallel out to 5.62 Å, and opposed in all of the Mn–Mn pairs at 5.97 Å and in all at 6.17 Å. The real crystal's pattern can be another.", "It is an altermagnet, of d-wave type. No translation or inversion takes one spin's atoms to the other's, but a twofold screw rotation does. So the two spins' bands are split, with a sign that changes across two surfaces through Γ. Of the orders that were searched, the best that isn't an altermagnet lies 1.7 meV per Mn higher. That compares the best order of each sort on the structure and k-points of the search's rougher runs, and so leaves out what each gains by relaxing. An order that alternates from cell to cell is no altermagnet. For each of the 7 distinct ways to double the cell, the one that is most like this order was also run, with no atom moved from this order's own relaxed structure. The lowest of those, which alternates across the (1 0 −1) planes, lies 1.8 meV per Mn higher. The energy that is given for the best other order counts the lowest of the doubled cells too.", "The splittings leave out spin–orbit coupling, and are between each band and the same band of the other spin at its k-point. The largest splitting found in the top 1 eV of the filled states is 0.13 eV, between −0.16 and −0.03 eV from the valence top, at a point near k = (0.4, 0.33, −0.33). Bands are paired in order of energy, which understates a splitting where they cross. Here k is in the reciprocal axes of the conventional cell.", "The remaining notes are on the crystal's structure and ground state.", "Learned potentials relaxed some other structures of this formula and put them higher, and DFT didn't calculate them, so one may still be lower.", "Without a U, the gap in r²SCAN of a compound with moments on an open d shell can be several times too narrow."]}, "run_times": {"this_property": ["r²SCAN single point, 8 runs (spin-polarised): from 20 s to 41 s (both of those: 36 atoms, 32 k-points) on 16 vCPUs (AMD EPYC), summing to 3.7 min."]}}